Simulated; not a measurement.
{"formula": "CsTaB2O6", "space_group": "Pmn2_1", "property": "point defect", "of": {"defect": "Be on B's site"}, "method": {"name": "HSE06 supercell at one k-point, with the atoms held where r²SCAN left them after a search in PBEsol, and corrected for its size", "program": "VASP 6.6.1, with our DFT code for the band gap and the permittivities, and pydefect 0.10.1 for the correction", "known_error": "Only two deep acceptors' levels were checked, which were 0.06 and 0.13 eV deeper than measured; it binds localised holes less deeply than our study in r²SCAN, by up to 2 eV in the widest gaps."}, "notes": ["Charges from +1 to −1 were calculated, in a supercell of 80 atoms whose images lie 10.9 Å apart. There, at one mean-value k-point, away from Γ, VASP relaxed nine defect structures with PBEsol, and then, with r²SCAN, the best at each charge that the defect held. A relaxation stops, often at its first step in the second functional, once it is predicted to gain under 4 meV more in the first or 8 meV in the second, and that gain is counted. One that runs out of steps may have up to 50 meV left. The size correction (after Kumagai and Oba) uses a static permittivity of 10 to 22 by axis.", "Only the nearest neighbours are listed, so longer bonds may be left out.", "In such a compound of Ta, HSE06's gap may be too wide as well as too narrow, and the levels' depths err with it.", "The remaining notes are on the crystal's structure and ground state.", "In a wide-gap oxide of Ti, V, Nb, Ta, Mo or W, the gap in r²SCAN is typically 0 to 15% below the measured edge of absorption, by our tests."], "caution": "Some of these results are doubtful; see the notes after them.", "values": {"host_band_gap_eV": 4.94, "stable_charges": [0, -1], "further_charges_may_be_stable": true, "transition_levels": [{"charges": "0/-1", "above_valence_band_eV": 1.1, "below_conduction_band_eV": 3.83}]}, "structure": {"cell": {"a": 7.606, "b": 3.91, "c": 9.834}, "sites": [["Cs", "2a", 0, -0.0164, 0], ["Ta", "2a", 0, 0.5592, 0.3852], ["B", "4b", 0.1626, 0.4938, 0.6741], ["O", "2a", 0, 0.0382, 0.3827], ["O", "2a", 0, 0.4806, 0.7402], ["O", "4b", 0.1756, 0.5334, 0.5378], ["O", "4b", 0.1914, 0.5368, 0.2517]], "relaxed_in": "r²SCAN", "starting_structure": "a measured one from the Crystallography Open Database"}, "ground_state": {"method": "r²SCAN", "program": "our DFT code", "energy_above_hull_meV_per_atom": 0, "magnetic_order": "none"}, "notes_on_the_results": {"notes": ["VASP then ran HSE06 on three of the defect's structures and on the perfect cell, with the atoms held. Those are the states that were stable in r²SCAN or might become so, and the hybrid hasn't tested any other charge. The valence-band top is the perfect cell's highest level, moved by r²SCAN's step from its k-point to the true top, and the gap of 4.9 eV is HSE06's by our DFT code. These values leave out spin–orbit coupling, which narrows the ground state's gap by 0.05 eV.", "As the Fermi level rises through the gap, the defect's charge goes from 0 to −1. (0/−1) lies 1.10 eV above the valence-band top and 3.83 eV below the conduction-band bottom. No positive state was found to be stable in the gap (but no starting structure put a second hole into the first one's distortion).", "Counting from the valence-band top, the study from r²SCAN's energies, in the same gap, has (0/−1) at 1.42 eV. That study's energy at a charge of 0 isn't plain r²SCAN's, whose self-interaction tends to spread a carrier. The trapped hole's energy is taken from its orbital, as calculated in the same structure without that carrier.", "At a charge of −1, it has 3 O at 1.50 to 1.53 Å, where B had 3 O at 1.35 to 1.40 Å. At a charge of 0, with one unpaired electron and 70% of the atoms' spin on one O, it has 3 O at 1.52 Å, where B had 3 O at 1.35 to 1.40 Å.", "At a charge of 0, HSE06 leaves a force of 0.7 eV/Å, net of any in the perfect cell, on an atom, so that state might gain up to some tenths of an eV by relaxing. With self-interaction taken out, the study in r²SCAN traps a hole 1.42 eV from the valence-band top, at a charge of 0. Methods can differ by half an eV or more on such a carrier, even on one structure."]}, "run_times": {"this_property": ["Our DFT code, r²SCAN single point (20 atoms, 36 k-points): 14 s on 4 vCPUs (AMD EPYC).", "Our DFT code, HSE06 single point with band energies (20 atoms, 20 k-points, bands at 3 k-points): 68 s on 16 vCPUs (AMD EPYC).", "Our DFT code, r²SCAN single point with band energies (20 atoms, 72 k-points, bands at 4 k-points): 21 s on 4 vCPUs (AMD EPYC).", "Our DFT code, r²SCAN DFPT Γ-point phonons, permittivity and Born charges with their ground state (20 atoms, 36 k-points, further k-points of its own for the field's response): 64 s on 16 vCPUs (AMD EPYC).", "pydefect, finite-size charge corrections, 16 runs: 2 to 4 s each on 4 vCPUs (AMD EPYC), summing to 42 s.", "Its runs, timed or not, include those on the perfect crystal, and the semilocal search for the defect's structures."]}}